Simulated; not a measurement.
{"formula": "HfTe2", "space_group": "P-3m1", "property": "cell", "units": {"volume": "Å³ per atom", "a": "Å", "c": "Å"}, "notes": ["A calculated cell leaves out zero-point and thermal expansion, unless its method names them.", "The starting structure is a calculated one from the Materials Project, with 3 atoms in the primitive cell.", "A method without structure_from relaxed the crystal itself. Its time sums all of its runs on this crystal, with any search of magnetic orders. A method with structure_from starts from that ground state, whose runs its time leaves out, and so does one with relaxed_again_from, which then relaxes the crystal by its own method. Runs on elements and free atoms, which many crystals share, are mostly left out too. Machines differ, so like runs' times can differ severalfold. K-points are counted before symmetry."], "caution": "Some of these results are doubtful; see the notes after them.", "calculated": {"the local density approximation": [{"method": "LDA", "program": "our DFT code", "values": {"volume": 27.66, "a": 3.836, "c": 6.51}, "vCPU_hours": 0.093, "longest_run": "Our DFT code, LDA relaxation (3 atoms, 2,890 k-points, 5 steps): 11 s on 16 vCPUs (AMD EPYC)"}], "GGAs": [{"method": "AM05", "program": "VASP 6.6.1", "values": {"volume": 29.88, "a": 3.877, "c": 6.884}}, {"method": "BLYP", "program": "our DFT code", "caution": "Some of these results are doubtful; see the notes after them.", "values": {"volume": 60.41, "a": 4.125, "c": 12.3}, "vCPU_hours": 0.099, "longest_run": "Our DFT code, BLYP relaxation, unconverged (3 atoms, 450 k-points, 30 steps): 47 s on 4 vCPUs (AMD EPYC)"}, {"method": "PBE", "program": "our DFT code", "values": {"volume": 32.95, "a": 3.976, "c": 7.22}, "vCPU_hours": 0.092, "longest_run": "Our DFT code, PBE relaxation (3 atoms, 450 k-points, 8 steps): 11 s on 4 vCPUs (AMD EPYC)"}, {"method": "PBEsol", "program": "our DFT code", "values": {"volume": 28.79, "a": 3.877, "c": 6.635}, "vCPU_hours": 0.1, "longest_run": "Our DFT code, PBEsol relaxation (3 atoms, 2,890 k-points, 6 steps): 12 s on 16 vCPUs (AMD EPYC)"}, {"method": "revPBE", "program": "our DFT code", "caution": "Some of these results are doubtful; see the notes after them.", "values": {"volume": 46.7, "a": 4.03, "c": 9.962}, "vCPU_hours": 0.35, "longest_run": "Our DFT code, revPBE relaxation (3 atoms, 2,023 k-points, 6 steps): 60 s on 16 vCPUs (Intel Xeon)"}, {"method": "RPBE", "program": "our DFT code", "caution": "Some of these results are doubtful; see the notes after them.", "values": {"volume": 42.85, "a": 4.044, "c": 9.075}, "vCPU_hours": 0.13, "longest_run": "Our DFT code, RPBE single point with band energies (3 atoms, 450 k-points, bands at 639 k-points): 21 s on 4 vCPUs (AMD EPYC)"}], "GGAs with dispersion forces": [{"method": "BEEF-vdW", "program": "VASP 6.6.1", "values": {"volume": 32.39, "a": 3.996, "c": 7.027}}, {"method": "optB86b-vdW", "program": "VASP 6.6.1", "values": {"volume": 29.79, "a": 3.926, "c": 6.695}}, {"method": "optB88-vdW", "program": "VASP 6.6.1", "values": {"volume": 30.95, "a": 3.982, "c": 6.763}}, {"method": "PBE+D3", "program": "our DFT code", "values": {"volume": 28.75, "a": 3.891, "c": 6.576}, "vCPU_hours": 0.087, "longest_run": "Our DFT code, PBE+D3 relaxation (3 atoms, 2,890 k-points, 5 steps): 9 s on 16 vCPUs (AMD EPYC)"}, {"method": "rev-vdW-DF2", "program": "VASP 6.6.1", "values": {"volume": 29.86, "a": 3.932, "c": 6.69}}, {"method": "revPBE+D3", "program": "our DFT code", "values": {"volume": 27.77, "a": 3.854, "c": 6.476}, "vCPU_hours": 0.094, "longest_run": "Our DFT code, revPBE+D3 relaxation (3 atoms, 450 k-points, 8 steps): 10 s on 4 vCPUs (AMD EPYC)"}, {"method": "rVV10", "program": "VASP 6.6.1", "values": {"volume": 31.56, "a": 4.021, "c": 6.763}}, {"method": "vdW-DF-cx", "program": "VASP 6.6.1", "values": {"volume": 28.9, "a": 3.891, "c": 6.61}}, {"method": "vdW-DF2", "program": "VASP 6.6.1", "values": {"volume": 35.22, "a": 4.153, "c": 7.072}}, {"method": "vdW-DF3-opt2", "program": "VASP 6.6.1", "values": {"volume": 29.56, "a": 3.922, "c": 6.655}}], "meta-GGAs": [{"method": "LAK", "program": "VASP 6.6.1", "values": {"volume": 34.13, "a": 4.075, "c": 7.118}}, {"method": "MS2", "program": "VASP 6.6.1", "values": {"volume": 29.98, "a": 3.902, "c": 6.821}}, {"method": "OFR2", "program": "VASP 6.6.1", "values": {"volume": 30.44, "a": 3.947, "c": 6.769}}, {"method": "revTPSS", "program": "VASP 6.6.1", "values": {"volume": 29.77, "a": 3.893, "c": 6.803}}, {"method": "r²SCAN", "program": "our DFT code", "values": {"volume": 32.53, "a": 4.01, "c": 7.006}, "vCPU_hours": 0.17, "longest_run": "Our DFT code, r²SCAN relaxation (3 atoms, 450 k-points, 8 steps): 16 s on 4 vCPUs (AMD EPYC)"}, {"method": "r²SCAN", "program": "VASP 6.6.1", "values": {"volume": 32.37, "a": 4.003, "c": 6.999}}, {"method": "r²SCAN+D3", "program": "our DFT code", "values": {"volume": 30.86, "a": 3.977, "c": 6.758}, "vCPU_hours": 0.18, "longest_run": "Our DFT code, r²SCAN+D3 single point with band energies (3 atoms, 576 k-points, bands at 943 k-points): 15 s on 16 vCPUs (AMD EPYC)"}, {"method": "r²SCAN+D4", "program": "our DFT code", "values": {"volume": 31.48, "a": 3.992, "c": 6.844}, "vCPU_hours": 0.09, "H100_GPU_hours": 0.0008, "longest_run": "Our DFT code, r²SCAN+D4 single point (3 atoms, 375 k-points, spin-polarised, light settings): 14 s on 4 vCPUs (AMD EPYC 7R43)"}, {"method": "r²SCAN+rVV10", "program": "our DFT code", "values": {"volume": 30.86, "a": 3.977, "c": 6.758}, "vCPU_hours": 0.19, "longest_run": "Our DFT code, r²SCAN+rVV10 single point with density of states (3 atoms, 1,944 k-points): 17 s on 4 vCPUs (AMD EPYC)"}, {"method": "SCAN", "program": "VASP 6.6.1", "values": {"volume": 31.55, "a": 3.97, "c": 6.933}}], "hybrid functionals": [{"method": "B3LYP", "program": "our DFT code", "caution": "Some of these results are doubtful; see the notes after them.", "values": {"volume": 55.47, "a": 4.102, "c": 11.42}, "vCPU_hours": 1.5, "longest_run": "Our DFT code, B3LYP relaxation (3 atoms, 288 k-points, 22 steps): 4.4 min on 16 vCPUs (AMD EPYC)"}, {"method": "HSE06+D3", "program": "our DFT code", "values": {"volume": 28.16, "a": 3.892, "c": 6.44}, "vCPU_hours": 4.5, "longest_run": "Our DFT code, HSE06+D3 relaxation (3 atoms, 288 k-points, 6 steps): 16 min on 16 vCPUs (AMD EPYC)"}, {"method": "HSEsol", "program": "our DFT code", "values": {"volume": 30.08, "a": 3.938, "c": 6.72}, "vCPU_hours": 1.1, "longest_run": "Our DFT code, HSEsol relaxation (3 atoms, 288 k-points, 7 steps): 3.6 min on 16 vCPUs (AMD EPYC)"}, {"method": "PBE0", "program": "our DFT code", "values": {"volume": 33.09, "a": 4.002, "c": 7.155}, "vCPU_hours": 1.7, "longest_run": "Our DFT code, PBE0 relaxation (3 atoms, 288 k-points, 8 steps): 5.4 min on 16 vCPUs (Intel Xeon)"}, {"method": "r²SCAN0", "program": "our DFT code", "values": {"volume": 32.63, "a": 4.014, "c": 7.015}, "vCPU_hours": 0.48, "longest_run": "Our DFT code, r²SCAN0 relaxation (3 atoms, 288 k-points, 6 steps): 43 s on 16 vCPUs (AMD EPYC)"}, {"method": "r²SCANh", "program": "our DFT code", "values": {"volume": 32.54, "a": 4.014, "c": 6.996}, "vCPU_hours": 0.46, "longest_run": "Our DFT code, r²SCANh relaxation (3 atoms, 288 k-points, 4 steps): 32 s on 16 vCPUs (AMD EPYC)"}]}, "notes_on_the_results": {"notes_on_several_methods": [{"methods": ["BLYP", "revPBE", "RPBE", "B3LYP"], "note": "Its relaxation moved far from the starting structure, so its bonding may differ from the real crystal's."}, {"methods": ["BLYP", "revPBE", "RPBE", "B3LYP"], "note": "Its layers, chains or molecules are all but unbound in this functional, so its volume probably depends on where the relaxation stopped."}]}}